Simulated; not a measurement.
{"formula": "Ta4AlC2P", "space_group": "P-6m2", "property": "optical response and colour of a metal", "method": {"name": "r²SCAN", "program": "dft", "known_error": "In our tests on 21 metals, its reflectance near 633 nm missed the measured one by 4 percentage points in the median, but by 19 to 28 in copper, TiN and AuAl₂, and in an earlier test by 38 in VN."}, "notes": ["The spectrum is that of independent particles, without local fields or spin–orbit coupling. The free electrons' damping isn't calculated, but taken as 0.1 eV. The transitions between bands are smeared by 0.1 eV, and their lifetimes, which would smooth peaks and dips, are left out.", "A reflectance is a flat surface's at normal incidence, and the colour is that of its mirror reflection in daylight. They and ε are means over polarisations. The film is free-standing and has that mean ε, and the sunlight is AM1.5G. The sphere is far smaller than the wavelength, and a value for a range is a mean over photon energy. The dip is the lowest clear local minimum from 390 to 750 nm, and its place is only rough.", "The lowest plasmon is taken as the first energy at which ε₁ rises through zero with an ε₂ under 2, or under 5 if that zero is sharp. The strongest peak of energy loss can lie far higher. Over 8 eV ε₁ often grazes zero, so the plasmon can be many eV wide, and another zero could have counted. Its energy hasn't been tested against measurement."], "structure": {"cell": {"a": 3.193, "c": 12.629}, "sites": [["Ta", "2g", 0, 0, 0.3617], ["Ta", "2h", "1/3", "2/3", 0.1729], ["Al", "1a", 0, 0, 0], ["C", "2i", "2/3", "1/3", 0.2647], ["P", "1d", "1/3", "2/3", 0.5]], "relaxed_in": "r²SCAN", "starting_structure": "a calculated one from the Open Quantum Materials Database"}, "values": {"unscreened_plasma_energy_of_free_electrons_eV": 4.75, "least_unscreened_plasma_energy_over_polarisations_eV": 3.08, "polarisation_of_plasmon_and_onset": "across c", "lowest_plasmon_eV": 21.96, "interband_onset_eV": null, "reflectance_percent": {"450 nm": 48, "550 nm": 46, "633 nm": 48, "650 nm": 48}, "permittivity_at_633_nm": {"ε1": 5.6, "ε2": 18}, "dip_in_reflectance": {"wavelength_nm": 530, "reflectance_percent": 46}, "interband_ε2": {"0.5 eV": 25, "0.75 eV": 42, "1 eV": 28, "1.25 eV": 21, "1.5 eV": 28, "2 eV": 18, "3 eV": 18, "5 eV": 11}, "colour_CIELAB": {"L*": 74, "a*": 1, "b*": -1, "C*": 2}, "sunlight_absorbed_by_an_opaque_piece_percent": 45, "daylight_through_a_10_nm_film_percent": 24, "width_of_hyperbolic_range_eV": 0.0, "absorption_of_a_small_sphere_in_water_um2_per_um3": {"400 to 700 nm": 12, "700 to 1350 nm": 5.7}, "mean_interband_ε2_from_800_to_2500_nm": 29}, "ground_state": {"method": "r²SCAN", "program": "dft", "energy_above_hull_meV_per_atom": 58, "magnetic_order": "none"}, "notes_on_the_results": {"notes": ["The free electrons' plasma energy is 4.75 eV (5.4 across c and 3.1 along c). The plasmon is given for light polarised across c, where the crystal conducts best. That polarisation's ε₁ first rises through zero at 1.20 eV, but with an ε₂ of 16 that is too damped to count as a plasmon. The lowest zero that is sharp, or has little loss, is the plasmon at 21.96 eV.", "Up to 8 eV, the mean ε₂ of the transitions between bands has local peaks of 41 at 0.8 eV and 28 at 1.5 eV. For light polarised across c, the ε₂ of the transitions between bands is already over 1 at 0.3 eV, the lowest energy that is looked at, so no onset is given. A clear window, in which it stays under 1 just above the plasmon, is looked for only where the plasmon lies under 5 eV.", "At 633 nm, depending on the polarisation, it reflects 46% across c and 51% along c, a contrast of 5 points.", "Between 0.5 and 5 eV, a small sphere of it in water absorbs with its most prominent peak at 1.16 eV, where its cross-section for each volume is 6.4 μm² per μm³ and ε is −2.8 + 16i for the polarisation that absorbs most. By 5 eV that cross-section has risen further, to 49. The sphere's plasmon needs ε₁ near −3.5 and a small ε₂.", "From 5.81 eV to 7.16 eV, ε₁ is negative for one polarisation and positive for another, and that is the widest of several such stretches. But to count as hyperbolic it has to be larger in size than ε₂ in both, and no such range is 0.05 eV wide. Within that stretch it comes nearest at 6.64 eV, where ε is −2.0 + 7.9i across c and 2.5 + 9.4i along c."]}, "run_times": {"this_property": ["r²SCAN single point with independent-particle optics (8 atoms, 784 k-points, 92 bands, k·p interpolation between the k-points): 84 s on 4 vCPUs (AMD EPYC)."]}}